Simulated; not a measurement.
{"what": "The passage of one Mn atom through monolayer h-BN with a four-atom hole (one N and its three neighbours).", "series": ["Metals through monolayer h-BN with a four-atom hole (one N and its three neighbours) (the metal changes)", "Mn through openings in monolayer h-BN (the opening changes)"], "method": "Plane-wave PAW DFT in our DFT code, with a smooth cutoff about 510 eV, Gaussian smearing of 0.01 eV, a dipole correction and a search for lower electronic states at each minimum and top. Structures, and every value that names no other method, are from r²SCAN+rVV10 on Γ alone, at its own lattice constant. The values of HSE06+rVV10, rev-vdW-DF2, RPBE are single points at those structures, and not their own minima or saddles. HSE06's rVV10 has our DFT code's own fitted damping. RPBE has no dispersion. The periodic cell is neutral, with one guest, and the sheet free-standing, with no substrate, metal film or field. Energies are static, with no zero-point or thermal terms, and with collinear spin and no spin–orbit coupling.", "search": "The learned potential PET-MAD-S 1.6 proposed the structures: it dropped the atom on up to ten spots of each face (or of one, where they're alike) and put it at 16 random places in the sheet, all within 3.1 Å of the defect's middle, and relaxed 1 way through, of which 1 had its minima relaxed in DFT. The minima and tops given here were then relaxed in r²SCAN+rVV10, with every atom free and the cell fixed, the tops by a climbing elastic band. The atom was also dropped into the widest channel, and straight over the potential's best landing, in r²SCAN+rVV10 itself. The path is the lowest over all those hops, which may be joined through copies by symmetry. Hops that looked far lower than the highest weren't climbed. No path was tried on which the atom stays behind in place of one of the sheet's, so a lower route may exist.", "lab_check": "The barriers are unchecked, as we found no measured one for a metal's passage through a known opening. Against related measurements, mostly on supported sheets or bulk crystals, r²SCAN+rVV10 missed two of our marks. Taking a top under the free atom's energy plus 0.3 eV as passable, it gave 4 of 5 reported outcomes (3 of them inferred with DFT's help), but not the only one that was blocked, Au at bilayer silica. For K on graphene it gave a binding 46% (0.46 eV) stronger, and a height just over 7% lower, than those on graphite, against marks of 25% and 7%. It met our marks on 6 bond lengths in graphene's holes (1.2% off on average; 4 are EXAFS fits of N-doped carbon powders) and on adatoms' sites and magnetism (5 of 6 right, but not Co's site).", "known_errors": "The search can miss a lower path or minimum. A second one, with other random starts and twice the effort, moved 5 of 58 random cases' barriers by over 0.1 eV: one down by 0.4 eV (53%), and four up by 8 to 14%. Another learned potential led DFT to a barrier over 0.1 eV lower in 2 of 27 (by 4 to 5%), and to such a deeper minimum in 1 of 28 (by 7% of its binding). Cells about twice as large moved 10 barriers by 0.05 eV on average (1.5% of their mean, but 45% of the smallest), and their binding energies by up to 7%, though the cases that depend most on the k-mesh weren't among them. In 4 cases VASP, on the same structures, differed by up to 0.02 eV in the barrier (at most 8%) and up to 0.13 eV in the binding energy (29% of that one).", "definitions": "A minimum counts if the guest has pulled none of the sheet's atoms from its place and lies within 3.9 Å of the defect's axis, or else only where no other was found. A landing is the lowest such one that an atom dropped from that side relaxed into, which can lie within the sheet, or at which the proposed paths stopped at over 0.5 Å from the middle on that side, if the way from there has the same top. A barrier is the path's top over that landing, so it leaves out the energy to get away again afterwards. The binding energy is the free atom's and the empty sheet's, less that of the deepest minimum that counts, which needn't lie on the path. A height is over the sheet's middle plane, as that lies about the atom. The solid metal is Mn started in its antiferromagnetic γ form, which in r²SCAN+rVV10 slides to bcc.", "empty_sheet": {"cell": "B33N35", "unstrained_lattice_constant_A": 2.499, "faces_are_alike": true, "widest_straight_channel_radius_to_the_nuclei_A": 2.3, "buckling_A": 0.0, "cell_moment_muB": {"r²SCAN+rVV10": 0.0, "HSE06+rVV10": 0.0, "rev-vdW-DF2": 0.0, "RPBE": 0.0}, "highest_filled_and_lowest_empty_level_from_the_upper_vacuum_eV": {"r²SCAN+rVV10": [-5.93, -3.62], "HSE06+rVV10": [-6.51, -3.04]}, "about": "This is the lowest form that was found from starts near the plain cut. One whose atoms have hopped to other sites could be lower.", "largest_move_as_the_opening_relaxed_A": 0.48}, "free_atom_moment_muB": {"r²SCAN+rVV10": 5.0, "HSE06+rVV10": 5.0, "rev-vdW-DF2": 5.0, "RPBE": 5.0}, "outcome": "From above the atom relaxes as far as it does from below, so no barrier was found on the way in. What holds it back is the depth of its minimum. In r²SCAN+rVV10 the opening holds the atom 8.0 eV more tightly than the perfect sheet does, so getting away costs more than passing.", "energies": {"barrier_from_above_eV": {"r²SCAN+rVV10": 0.0}, "binding_energy_eV": {"r²SCAN+rVV10": 8.15, "HSE06+rVV10": 7.5, "rev-vdW-DF2": 6.93, "RPBE": 6.15}, "deepest_minimum_over_the_solid_metal_eV": {"r²SCAN+rVV10": -4.7}, "deepest_minimum_over_an_adatom_on_the_perfect_sheet_eV": {"r²SCAN+rVV10": -7.99, "HSE06+rVV10": -7.32, "rev-vdW-DF2": -6.77, "RPBE": -6.22}}, "agreement": {"binding_energy": "The 4 functionals span 2.00 eV (25% of r²SCAN+rVV10's value), and agree on the sign."}, "landing_from_above": {"height_A": -0.04, "nearest_neighbours_A": {"N": [1.8, 1.96, 2.21], "B": [2.36]}, "guest_hirshfeld_moment_muB": 3.89, "guest_bader_charge_e": 1.53, "largest_move_of_a_sheet_atom_A": 0.61, "cell_moment_muB": {"r²SCAN+rVV10": 3.0, "HSE06+rVV10": 3.0, "rev-vdW-DF2": 3.0, "RPBE": 3.0}, "highest_filled_and_lowest_empty_level_from_the_upper_vacuum_eV": {"r²SCAN+rVV10": [-5.93, -5.07], "HSE06+rVV10": [-6.47, -4.76]}}, "structures": {"about": "Cartesian positions in Å, from r²SCAN+rVV10, of the guest and of 24 of the sheet's atoms about its way.", "cell": [[14.996, 0.0, 0.0], [-7.498, 12.987, 0.0], [0.0, 0.0, 14.0]], "empty": ["B -2.51 2.80 0.00", "N -1.40 1.83 0.00", "B 1.17 -3.57 0.00", "N 2.45 -4.28 0.00", "N 0.89 -2.13 0.00", "N 2.29 0.29 0.00", "B 0.00 2.41 0.00", "N 1.40 1.83 0.00", "N 0.00 4.07 0.00", "B 2.09 -1.20 0.00", "N 3.52 -2.03 0.00", "B 3.68 0.77 0.00", "B 2.51 2.80 0.00", "N 3.78 2.18 0.00", "B -3.66 -3.52 0.00", "N -2.45 -4.28 0.00", "N -3.52 -2.03 0.00", "B -3.68 0.77 0.00", "N -2.29 0.29 0.00", "N -3.78 2.18 0.00", "B -1.17 -3.57 0.00", "N 0.00 -4.37 0.00", "B -2.09 -1.20 0.00", "N -0.89 -2.12 0.00"], "landing_from_above": ["Mn -0.31 -0.81 0.05", "B -2.49 2.87 0.17", "N -1.22 2.27 0.39", "B 1.20 -3.53 -0.06", "N 2.46 -4.28 -0.05", "N 1.19 -2.07 -0.08", "N 2.56 0.02 0.25", "B 0.02 2.83 0.05", "N 1.28 2.20 -0.27", "N 0.01 4.31 -0.04", "B 2.44 -1.40 0.02", "N 3.72 -2.13 0.01", "B 3.76 0.76 0.05", "B 2.53 2.87 -0.15", "N 3.78 2.18 -0.07", "B -3.78 -3.64 0.05", "N -2.53 -4.36 0.05", "N -3.81 -2.21 0.10", "B -3.64 0.68 0.04", "N -2.40 -0.07 0.05", "N -3.71 2.14 0.06", "B -1.27 -3.65 0.10", "N -0.01 -4.32 -0.02", "B -2.58 -1.48 0.16", "N -1.37 -2.24 0.29"]}, "run_times": ["relaxation with r²SCAN+rVV10 in our DFT code (2 atoms): 4 s on 8 vCPUs (AMD EPYC).", "starting structures, relaxed by the learned potential PET-MAD-S 1.6 (68 atoms): 63 s on 4 vCPUs (AMD EPYC).", "r²SCAN+rVV10 relaxations in our DFT code, with searches for lower electronic states, 23 runs (68 to 69 atoms): 26 to 1,188 s each on 16 vCPUs (AMD EPYC, Intel Xeon).", "a search for resting places and paths, by the learned potential PET-MAD-S 1.6 (69 atoms): 261 s on 8 vCPUs (AMD EPYC).", "single points in our DFT code, with searches for lower electronic states, by r²SCAN+rVV10, rev-vdW-DF2, RPBE, 3 runs (1 to 69 atoms): 54 to 181 s each on 16 vCPUs (AMD EPYC).", "HSE06+rVV10 single point in our DFT code, started from r²SCAN+rVV10's, with searches for lower electronic states, 3 runs (1 to 69 atoms): 12 to 28 s each on one H200.", "r²SCAN+rVV10 relaxation of the solid metal in our DFT code (2 atoms): 24 s on 8 vCPUs (AMD EPYC)."]}